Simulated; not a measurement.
{"formula": "La3Ag4P4O2", "space_group": "I4/mmm", "property": "orbital make-up of the electronic states", "method": {"name": "r²SCAN, with Löwdin's projections of the states", "program": "our DFT code", "known_error": "In our tests on 61 crystals, our DFT code and VASP agreed within 0.05 eV on a centre and 1 point on a share nine times in ten, but another choice of orbitals often changes a share by 10 to 60% of itself, and typically moves a centre by 0.1 eV, or by 0.3 for an early metal's d and 0.7 for a metal's p."}, "notes": ["Our DFT code projects the states on free atoms' orbitals, made orthogonal by Löwdin's method, and our own script averages over energy, so counts and shares are approximate.", "A shell's centre is the mean energy of the middle 80% of its filled states, over all its element's atoms, and its marks are the means around their 10% and 90% points. Its count includes its share of the bonds, so a formally empty shell has one too.", "What a shell has below the lowest energy that is counted, as in the 2s bands of N, O and F, is left out, so its count can be short.", "Energies are from the Fermi level, and states are counted down to −12 eV. A shell may have gaps between its marks, so its centre is a mean and needn't be a level. Weight in a distant band can pull a mark far out, and the centre too.", "Densities of states are of both spins, and are converged to about 5%, except beside narrow peaks and in dips. Those at the Fermi level are averaged over about 0.1 eV, so beside a steep edge they take in its tail.", "The rest of the states lies in shells that aren't named, such as most elements' outer s, or in no orbital, as between the atoms. Most metals' empty p shells aren't projected on, so their neighbours' counts and shares take in part of that weight.", "The d shell of La is wide enough to take in part of the neighbours' states, so its weight in the filled states and at the Fermi level can be too high.", "The f shell of La is empty in the free atom, so its count is mixed in from other states, and its weight in the filled states and at the Fermi level depends much on the projection."], "values": {"filled_shells": {"La 5d": {"electrons_per_atom": 1.6, "centre_eV": -3.3, "lower_mark_eV": -6.7, "upper_mark_eV": -0.9}, "La 4f": {"electrons_per_atom": 0.2, "centre_eV": -2.34, "lower_mark_eV": -4.4, "upper_mark_eV": -0.3}, "Ag 4d": {"electrons_per_atom": 9.8, "centre_eV": -4.94, "lower_mark_eV": -6.0, "upper_mark_eV": -3.2}, "P 3p": {"electrons_per_atom": 3.8, "centre_eV": -3.12, "lower_mark_eV": -6.1, "upper_mark_eV": -0.6}, "O 2p": {"electrons_per_atom": 4.7, "centre_eV": -3.37, "lower_mark_eV": -4.0, "upper_mark_eV": -2.4}}, "states_at_the_fermi_level_per_eV_per_atom": 0.2, "mean_states_per_eV_per_atom_in_ranges_from_the_fermi_level": {"−1.5 to 0 eV": 0.36, "−0.3 to 0 eV": 0.36, "0 to 0.3 eV": 0.15, "0 to 1.5 eV": 0.13}, "shares_at_the_fermi_level_percent": {"P 3p": 61, "Ag 4d": 14, "La 5d": 12, "La 4f": 6, "O 2p": 2, "the rest": 5}, "states_at_the_fermi_level_per_eV_per_atom_of_its_element": {"La 5d": 0.1, "La 4f": 0.049, "Ag 4d": 0.091, "P 3p": 0.4, "O 2p": 0.025}}, "structure": {"cell": {"a": 4.169, "c": 28.678}, "sites": [["La", "2a", 0, 0, 0], ["La", "4e", 0, 0, 0.2911], ["Ag", "8g", 0, 0.5, 0.0995], ["P", "4e", 0, 0, 0.1496], ["P", "4e", 0, 0, 0.4619], ["O", "4d", 0, 0.5, 0.25]], "relaxed_in": "r²SCAN", "starting_structure": "a calculated one from the Open Quantum Materials Database"}, "ground_state": {"method": "r²SCAN", "program": "our DFT code", "energy_above_hull_meV_per_atom": 48, "magnetic_order": "none"}, "notes_on_the_results": {"notes": ["Within 1.5 eV of the Fermi level the density of states, per eV and atom and averaged over about 0.1 eV, is highest (0.47) at the lower end of that range. Within 1.5 eV of the Fermi level it is lowest (0.078) at +0.90 eV."]}, "run_times": {"this_property": ["Our DFT code, r²SCAN single point with density of states (13 atoms, 9×9×9 k-mesh, 16×16×16 k-mesh for the density of states): 47 s on 16 vCPUs (AMD EPYC)."]}}